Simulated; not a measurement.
{"formula": "BaAu11In", "space_group": "C2/m", "property": "orbital make-up of the electronic states", "method": {"name": "r²SCAN, with Löwdin's projections of the states", "program": "our DFT code", "known_error": "In our tests on 61 crystals, our DFT code and VASP agreed within 0.05 eV on a centre and 1 point on a share nine times in ten, but another choice of orbitals often changes a share by 10 to 60% of itself, and typically moves a centre by 0.1 eV, or by 0.3 for an early metal's d and 0.7 for a metal's p."}, "notes": ["Our DFT code projects the states on free atoms' orbitals, made orthogonal by Löwdin's method, and our own script averages over energy, so counts and shares are approximate.", "A shell's centre is the mean energy of the middle 80% of its filled states, over all its element's atoms, and its marks are the means around their 10% and 90% points. Its count includes its share of the bonds, so a formally empty shell has one too.", "Energies are from the Fermi level, and states are counted down to −12 eV, or −17 for Ba 5p, In 5s and In 5p. A shell may have gaps between its marks, so its centre is a mean and needn't be a level. Weight in a distant band can pull a mark far out, and the centre too.", "Densities of states are of both spins, and are converged to about 5%, except beside narrow peaks and in dips. Those at the Fermi level are averaged over about 0.1 eV, so beside a steep edge they take in its tail.", "The empty d shell of Ba is projected on for the shares, and not for the counts.", "The d shell of Ba is wide enough to take in part of the neighbours' states, so its weight at the Fermi level can be too high.", "These states are calculated without spin–orbit coupling, which would split Au 5d, Ba 5p and In 5p."], "caution": "Some of these results are doubtful; see the notes after them.", "structure": {"cell": {"a": 5.599, "b": 12.821, "c": 7.729, "beta": 109.55}, "sites": [["Ba", "2a", 0, 0, 0], ["Au", "2c", 0, 0, 0.5], ["Au", "4e", 0.25, 0.25, 0], ["Au", "8j", 0.0988, 0.3897, 0.2222], ["Au", "8j", 0.1529, 0.1793, 0.3456], ["In", "2d", 0, 0.5, 0.5]], "relaxed_in": "r²SCAN", "starting_structure": "a calculated one from the Alexandria database"}, "values": {"filled_shells": {"Ba 5p": {"electrons_per_atom": 6.0, "centre_eV": -13.51, "lower_mark_eV": -13.6, "upper_mark_eV": -12.8}, "Au 5d": {"electrons_per_atom": 9.8, "centre_eV": -4.31, "lower_mark_eV": -6.1, "upper_mark_eV": -2.6}, "In 5s": {"electrons_per_atom": 1.3, "centre_eV": -6.57, "lower_mark_eV": -9.0, "upper_mark_eV": -1.3}, "In 5p": {"electrons_per_atom": 2.6, "centre_eV": -3.97, "lower_mark_eV": -7.2, "upper_mark_eV": -0.6}}, "states_at_the_fermi_level_per_eV_per_atom": 0.28, "mean_states_per_eV_per_atom_in_ranges_from_the_fermi_level": {"−1.5 to 0 eV": 0.29, "−0.3 to 0 eV": 0.29, "0 to 0.3 eV": 0.26, "0 to 1.5 eV": 0.31}, "shares_at_the_fermi_level_percent": {"Au 5d": 23, "In 5p": 14, "Ba 5d": 9, "In 5s": 2, "the rest": 52}, "states_at_the_fermi_level_per_eV_per_atom_of_its_element": {"Ba 5d": 0.34, "Au 5d": 0.078, "In 5s": 0.077, "In 5p": 0.49}}, "ground_state": {"method": "r²SCAN", "program": "our DFT code", "energy_above_hull_meV_per_atom": 21, "magnetic_order": "none"}, "notes_on_the_results": {"notes": ["Within 1.5 eV of the Fermi level the density of states, per eV and atom and averaged over about 0.1 eV, is highest (0.42) at +1.10 eV. Within 1.5 eV of the Fermi level it is lowest (0.23) at +0.30 eV.", "The rest of the states lies in shells that aren't named, such as most elements' outer s, or in no orbital, as between the atoms. At the Fermi level it is so large that the named shells are a poor description. Most metals' empty p shells aren't projected on, so their neighbours' counts and shares take in part of that weight."]}, "run_times": {"this_property": ["Our DFT code, r²SCAN single point with density of states, 2 runs (13 atoms, 245 k-points, 1,764-point k-mesh for the density of states): 53 s to 2.5 min each on 16 vCPUs.", "Of these, the runs added for the analysis of the shells (methods run: r²SCAN) used 40 vCPU-minutes.", "Of these, the runs added for the analysis of the Fermi level (methods run: r²SCAN) used 14 vCPU-minutes.", "A calculation may also rest on runs that weren't added for it."]}}